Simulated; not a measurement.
{"formula": "LiAgBr2", "space_group": "P-4m2", "property": "Bader charges", "method": {"name": "r²SCAN+rVV10, with Bader's analysis of the density", "program": "our DFT code", "known_error": "In our tests on over 100 crystals, our DFT code's and VASP's mean charges of an element differed by 0.01 e in the median, and by about 0.3 e at most, in perchlorates, where our DFT code's match a calculation with all the electrons."}, "notes": ["A Bader charge is not an oxidation state: in a salt it's usually smaller, and in an alloy it also counts how the atoms share the space.", "Our own script averages the atoms' charges, and gives any maximum of the density on a bond between two like atoms of a non-metal or metalloid to those atoms.", "The remaining notes are on the crystal's structure and ground state.", "r²SCAN+rVV10 puts Cu's and Ag's filled d levels too high, so such a compound's gap is typically 1 to 2 eV too narrow, and can close."], "structure": {"cell": {"a": 4.237, "c": 5.995}, "sites": [["Li", "1a", 0, 0, 0], ["Ag", "1c", 0.5, 0.5, 0.5], ["Br", "2g", 0, 0.5, 0.2254]], "relaxed_in": "r²SCAN+rVV10", "starting_structure": "a calculated one from the Open Quantum Materials Database"}, "values": {"mean_charges_e": {"Li": 0.9, "Ag": 0.48, "Br": -0.69}, "mean_basin_volumes_Å3": {"Li": 3.8, "Ag": 24.8, "Br": 39.5}}, "ground_state": {"method": "r²SCAN+rVV10", "program": "our DFT code", "energy_above_hull_meV_per_atom": 48, "magnetic_order": "none"}, "run_times": {"this_property": ["Our DFT code, r²SCAN+rVV10 single point with Bader charges (4 atoms, 392 k-points): 11 s on 4 vCPUs (Intel Xeon)."]}}